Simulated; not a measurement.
{"formula": "Ga8SbAs7", "space_group": "F-43m", "property": "shifts of the vibrations at Γ with pressure", "method": {"name": "harmonic modes at Γ, from force constants by perturbation theory in r²SCAN, in cells with 2% less and more volume, with the shape and atoms relaxed", "program": "The DFT code, with our own scripts for the modes and their slopes", "known_error": "In our tests on 14 insulators without moments, half of 62 measured slopes, all under 10 cm⁻¹ per GPa, were met within 0.4, and nine in ten within 1.1."}, "notes": ["A Grüneisen parameter is −d ln ν/d ln V, and a slope is that times the frequency over the bulk modulus, both at zero pressure and 0 K.", "In our tests, two codes' Grüneisen parameters differed by up to 0.15 for lines above 170 cm⁻¹, and mostly by up to 0.4 for those from 90 to 150, and none under 90 was compared. For a line near 90 cm⁻¹ that pressure softens fast, they were −5.9 and −4.4.", "Polar modes are taken at their transverse frequencies.", "The values leave out spin–orbit coupling.", "The remaining notes are on the crystal's structure and ground state.", "With spin–orbit coupling a gap in r²SCAN is usually too narrow, so it needn't be nearer the real one than the gap without."], "caution": "The crystal's structure or ground state is in some doubt; see the notes after the results.", "structure": {"cell": {"a": 11.455}, "sites": [["Ga", "16e", 0.1295, 0.1295, 0.1295], ["Ga", "16e", 0.6247, 0.6247, 0.6247], ["Sb", "4a", 0, 0, 0], ["As", "4b", 0.5, 0.5, 0.5], ["As", "24g", 0.0001, 0.25, 0.25]], "relaxed_in": "r²SCAN", "starting_structure": "an ordered model of a disordered alloy, made by putting other elements into a structure from the Materials Project or the Crystallography Open Database and relaxing it with the learned potential PET-OMat"}, "values": {"highest_mode_slope_cm-1_per_GPa": 4.5, "highest_mode_gruneisen_parameter": 1.21, "least_gruneisen_parameter_of_modes_from_50_cm-1": -1.2, "modes": [{"frequency_cm-1": 57, "symmetry": "T2", "allowed_in": "Raman and infrared", "gruneisen_parameter": -1.2, "slope_cm-1_per_GPa": -1.0, "kinetic_energy_and_motion": "Ga 43%, Sb 33%, As 23%"}, {"frequency_cm-1": 61, "symmetry": "T1", "allowed_in": "neither Raman nor infrared", "gruneisen_parameter": -1.1, "slope_cm-1_per_GPa": -0.9, "kinetic_energy_and_motion": "Ga 52%, As 48%"}, {"frequency_cm-1": 62, "symmetry": "E", "allowed_in": "Raman", "gruneisen_parameter": -1.1, "slope_cm-1_per_GPa": -0.9, "kinetic_energy_and_motion": "Ga 52%, As 48%"}, {"frequency_cm-1": 79, "symmetry": "T2", "allowed_in": "Raman and infrared", "gruneisen_parameter": -0.9, "slope_cm-1_per_GPa": -1.1, "kinetic_energy_and_motion": "Ga 56%, As 38%"}, {"frequency_cm-1": 80, "symmetry": "T1", "allowed_in": "neither Raman nor infrared", "gruneisen_parameter": -0.9, "slope_cm-1_per_GPa": -1.1, "kinetic_energy_and_motion": "Ga 58%, As 42%"}, {"frequency_cm-1": 199, "symmetry": "T2", "allowed_in": "Raman and infrared", "gruneisen_parameter": 0.62, "slope_cm-1_per_GPa": 1.8, "kinetic_energy_and_motion": "Ga 42%, As 41%, Sb 18%"}, {"frequency_cm-1": 209, "symmetry": "A1", "allowed_in": "Raman", "gruneisen_parameter": 0.6, "slope_cm-1_per_GPa": 1.8, "kinetic_energy_and_motion": "As 58%, Ga 42%"}, {"frequency_cm-1": 213, "symmetry": "T2", "allowed_in": "Raman and infrared", "gruneisen_parameter": 1.18, "slope_cm-1_per_GPa": 3.6, "kinetic_energy_and_motion": "As 88%"}, {"frequency_cm-1": 225, "symmetry": "T2", "allowed_in": "Raman and infrared", "gruneisen_parameter": 1.68, "slope_cm-1_per_GPa": 5.5, "kinetic_energy_and_motion": "Ga 55%, As 41%; stretches Ga–As"}, {"frequency_cm-1": 227, "symmetry": "A1", "allowed_in": "Raman", "gruneisen_parameter": 1.55, "slope_cm-1_per_GPa": 5.1, "kinetic_energy_and_motion": "Ga 66%, As 34%; stretches Ga–As"}, {"frequency_cm-1": 228, "symmetry": "E", "allowed_in": "Raman", "gruneisen_parameter": 1.08, "slope_cm-1_per_GPa": 3.6, "kinetic_energy_and_motion": "Ga 98%"}, {"frequency_cm-1": 237, "symmetry": "T1", "allowed_in": "neither Raman nor infrared", "gruneisen_parameter": 1.72, "slope_cm-1_per_GPa": 5.9, "kinetic_energy_and_motion": "As 57%, Ga 43%; stretches Ga–As"}, {"frequency_cm-1": 241, "symmetry": "A1", "allowed_in": "Raman", "gruneisen_parameter": 1.06, "slope_cm-1_per_GPa": 3.7, "kinetic_energy_and_motion": "Ga 93%; stretches Ga–Sb"}, {"frequency_cm-1": 242, "symmetry": "T2", "allowed_in": "Raman and infrared", "gruneisen_parameter": 1.63, "slope_cm-1_per_GPa": 5.7, "kinetic_energy_and_motion": "Ga 48%, As 42%; stretches Ga–As"}, {"frequency_cm-1": 249, "symmetry": "T2", "allowed_in": "Raman and infrared", "gruneisen_parameter": 1.38, "slope_cm-1_per_GPa": 5.0, "kinetic_energy_and_motion": "Ga 53%, As 39%; stretches Ga–As"}, {"frequency_cm-1": 251, "symmetry": "E", "allowed_in": "Raman", "gruneisen_parameter": 1.52, "slope_cm-1_per_GPa": 5.5, "kinetic_energy_and_motion": "Ga 50%, As 50%; stretches Ga–As"}, {"frequency_cm-1": 257, "symmetry": "T1", "allowed_in": "neither Raman nor infrared", "gruneisen_parameter": 1.44, "slope_cm-1_per_GPa": 5.3, "kinetic_energy_and_motion": "As 53%, Ga 47%; stretches Ga–As"}, {"frequency_cm-1": 260, "symmetry": "T2", "allowed_in": "Raman and infrared", "gruneisen_parameter": 1.21, "slope_cm-1_per_GPa": 4.5, "kinetic_energy_and_motion": "Ga 52%, As 45%; stretches Ga–As"}], "bulk_modulus_GPa": 69}, "ground_state": {"method": "r²SCAN", "program": "dft", "energy_above_hull_meV_per_atom": 18, "magnetic_order": "none"}, "notes_on_the_results": {"notes": ["A separate calculation of its harmonic spectrum, by frozen waves, found no imaginary mode at its own wavevectors.", "The remaining notes are on the crystal's structure and ground state.", "Without spin–orbit coupling, a narrow gap in r²SCAN of a compound of Sb, Te, Hg or Tl can be too wide as well as too narrow."]}, "run_times": {"this_property": ["r²SCAN relaxation in a fixed cell, 3 runs (16 atoms, 5×5×5 k-mesh): from 11 s to 15 s (both of those: 3 steps) on 16 vCPUs (AMD EPYC), summing to 38 s.", "r²SCAN DFPT Γ-point phonons with their ground state, 4 runs (16 atoms): from 1.8 min (5×5×5 k-mesh) to 4.5 min (432 k-points) on 16 vCPUs (AMD EPYC), summing to 14 min.", "Together these used 3.9 vCPU-hours."]}}